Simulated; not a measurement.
{"fragment": "CHC", "formula": "C2H", "covered_by": "O*, 6 in the cell, or 6.6 a nm²", "face": "CoAl(110)", "about": "Part of a network of reactions for the thermal atomic layer deposition of CoAl on itself. The slab was cut from the crystal at rev-vdW-DF2's lattice (a = 2.839 Å), and is 6.2 Å thick, with its lowest 50% of atoms held and Al and Co outermost. It's the face that NiAl and RhAl have lowest in rev-vdW-DF2, and its surface energy is 5% above that of CoAl's own lowest, (210), at the middle of the film's range of chemical potentials. In rev-vdW-DF2's tests of this slab with Cl, CO and an adatom, a finer k-mesh than the energies' moved an energy of adsorption by up to 0.02 eV (0.8%), a wider cell (where the site was the same) by 0.006 eV (0.3%), and more held layers by 0.04 eV (1.9%), where the percentages are of those energies' mean size. The clean slab has no moment in rev-vdW-DF2, but r²SCAN+rVV10 has a magnetic state that is 41 meV an atom lower, which isn't used.", "method": "Plane-wave PAW DFT in our DFT code. rev-vdW-DF2 made the structures and vibrations, from starts that learned potentials proposed, and r²SCAN+rVV10, optB88-vdW and RPBE are single points on those structures. optB88-vdW is close kin to rev-vdW-DF2, so their agreement shows little. RPBE has no dispersion, so it binds large fragments too weakly, to the slab and to each other. A star marks what is adsorbed. Energies are electronic, with no zero-point energy unless they say so. PET-MAD ran with D3 dispersion. The slab is Al32Co32, with its lowest 32 atoms held, in a cell of 0.91 nm² by 22.5 Å, with a dipole correction. Its k-mesh is 2×2 shifted for structures and 3×3 shifted for energies, which are extrapolated from a Gaussian smearing of 0.2 eV. Each energy had a search for lower electronic states. rev-vdW-DF2's also tested for a magnet, and the other methods have spin only where it found one. In a bond or a structure the slab's atoms are marked (s) and the layer's (l), and z is from the slab's highest atom under the layer alone. Atoms count as bonded within 1.22 times the sum of their covalent radii plus 0.1 Å, and hollows of different stacking aren't told apart. Wavenumbers are with the slab held still, so by the reduced mass the stretch of a bond to one of its atoms is too low, by up to about half where that atom is much the lighter. The layer is held still too, so the stretch of a heavy atom's bond to one of its light atoms can be several times too low. The layer's copies are spectators, and whatever the equation names is added to them. Every structure has that same count, which stay whole on the slab but are arranged anew, and its energy is taken against the layer alone, as its own search arranged it, which needn't be the lowest way. What is added can squeeze the spectators into the rest of a small cell, which can cost more than on a wide face at this coverage. Only a metal atom that is added, bare or in a complex, may bond to spectators, and not if one of its ligands is their like. Any other bond to one counts as another species, and so as another step. Whether such a layer would form, or last at a process's temperature, isn't tested here.", "the_layer_alone_in_rev-vdW-DF2": {"copies_by_their_bonds": {"O to 2 Al and 1 Co": 6}}, "known_errors": ["Against 9 binding energies of H, O and small molecules on Ru, Rh and Ir, derived from measurements, the mean absolute error was 0.33 eV (29% of the mean size) in rev-vdW-DF2, 0.49 (43%) in r²SCAN+rVV10, 0.33 (29%) in optB88-vdW and 0.29 (25%) in RPBE. In rev-vdW-DF2, all of them were too strong. RPBE's error is mostly that of NH₃ and two alkanes, which it binds too weakly or not at all. In rev-vdW-DF2, 7 differences between them of over 0.2 eV (0.61 on average) were 25% off, and 100% had the right sign. So rev-vdW-DF2 missed our pass mark (0.2 eV and 25%, with differences under 50% off and 85% right in sign). Trends between faces are barely tested. No measured case had a halogen, a precursor or a large ligand, or was on Mo or a compound.", "That check is of clean faces. Among spectators only two values were checked, water's binding among O on Ru and CO's barrier to burning among O on Rh (with 0.44 of a layer, against the measured 0.5), and the mean absolute error was 0.18 eV (20% of the mean size) in rev-vdW-DF2, 0.33 (37%) in r²SCAN+rVV10, 0.18 (21%) in optB88-vdW and 0.27 (30%) in RPBE. These are too few for a pass.", "A lower arrangement may exist. A fragment that is no step's reactant has seldom had such a start.", "Of 161 random states and tops on covered faces, a search twice as long from another seed found one lower by over 0.1 eV for 29 (18%), by 1.12 eV at most, and only a higher one for 25. It found one for 1 of the 2 that had none.", "In 14 random cases with no spin in the narrower cells, VASP's r²SCAN+rVV10 gave the saddles' heights over their two ends within 0.008 eV of this program's on average (1.0% of their mean size), and 0.04 eV at worst."], "search": "The learned potential PET-MAD relaxed 72 starts, and then 32 changes to the lowest. Some were set aside, as it bonded to a spectator (1 start). Another learned potential relaxed the lowest again. DFT relaxed 3 of the proposed structures.", "reaction": "2 CH4(g) → CHC* + 3.5 H2(g)", "its_energy_eV": {"covered": {"rev-vdW-DF2": 2.34, "r²SCAN+rVV10": 2.4, "optB88-vdW": 2.38, "RPBE": 2.95, "range": "0.61 eV, 24% of their mean size (0.06 eV without RPBE)", "signs": "agree"}, "clean": {"rev-vdW-DF2": 2.43, "r²SCAN+rVV10": 2.58, "optB88-vdW": 2.46, "RPBE": 3.15}}, "rise_from_the_clean_face_eV": {"rev-vdW-DF2": -0.09, "r²SCAN+rVV10": -0.19, "optB88-vdW": -0.07, "RPBE": -0.19, "range": "0.12 eV, 89% of their mean size (0.12 eV without RPBE)", "signs": "agree"}, "in_rev-vdW-DF2": {"bonded": "C to 2 Al and 2 Co; C to 1 Al and 1 Co", "bonded_on_the_clean_face": "C to 1 Al and 2 Co (×2)", "bonds_to_the_slab_Å": {"C1–Co(s)": [1.8, 2.06], "C1–Al(s)": [2.16, 2.36], "C2–Co(s)": [1.97], "C2–Al(s)": [2.31]}, "own_bonds_Å": {"C1–C2": 1.34, "C2–H3": 1.09}, "bader_charge_e": -1.27, "bader_charges_e": {"C1": -0.84, "C2": -0.56, "H3": 0.13}, "work_function_eV": {"the_layer_alone": 5.72, "with_it": 5.49}, "moment_of_the_cell_μB": {"the_layer_alone": 0.0, "with_it": 0.88}, "wavenumbers_cm-1": "138 286 378 453 520 608 875 1416 3107", "sum_of_the_atoms_moments_without_their_signs_μB": {"about": "Some moments are opposed, so a change in the cell's moment may be one of their order.", "the_layer_alone": 4.4, "with_it": 5.7}, "to_the_nearest_spectators_Å": ["C2–O(l) 3.26", "C1–O(l) 3.29", "C1–O(l) 3.34"], "structure_Å": "C1 0.00 0.00 0.76; C2 0.24 1.25 1.20; H3 0.28 1.77 2.15; Al(s) -1.44 1.12 -0.38; Al(s) 1.84 -1.26 -0.01; Co(s) 1.11 1.11 -0.57; Co(s) -0.53 -1.14 -0.53; O(l) 1.49 4.21 0.68; O(l) 3.25 -0.45 0.70; O(l) 1.71 -2.87 0.76"}, "notes_on_the_results": {"doubts": ["CHC* has a moment, but r²SCAN+rVV10 would make the whole slab a magnet. So that method ran without spin, and its energy includes rev-vdW-DF2's change with spin, of -0.05 eV.", "The layer alone has a moment, but r²SCAN+rVV10 would make the whole slab a magnet. So that method ran without spin, and its energy includes rev-vdW-DF2's change with spin, of -0.03 eV."]}, "run_times": ["a search for a fragment's layers with the learned potential PET-MAD (80 atoms): 2,320 s on 16 vCPUs (AMD EPYC).", "anneals by molecular dynamics, and relaxations with a learned potential, and not DFT (70 atoms): 84 s on one shared H100.", "relaxations with a learned potential, and not DFT, 2 runs (70 to 73 atoms): 1 s each on one shared H100.", "rev-vdW-DF2 relaxation of a slab in our DFT code, 7 runs (70 to 73 atoms): 44 to 111 s each on 16 vCPUs (AMD EPYC, Intel Xeon).", "rev-vdW-DF2 single point on a slab in our DFT code, with a search for lower electronic states, 5 runs (70 to 73 atoms): 15 to 1,622 s each on 16 vCPUs (AMD EPYC, Intel Xeon).", "a search for a fragment's poses with the learned potential PET-MAD (67 atoms): 91 s on 16 vCPUs (AMD EPYC).", "a search for a fragment's poses among spectators with the learned potential PET-MAD (73 atoms): 232 s on 16 vCPUs (AMD EPYC).", "r²SCAN+rVV10 single point on a slab in our DFT code, with a search for lower electronic states, 2 runs (70 to 73 atoms): 127 to 135 s each on 16 vCPUs (AMD EPYC, Intel Xeon).", "optB88-vdW single point on a slab in our DFT code, with a search for lower electronic states, 2 runs (70 to 73 atoms): 205 to 260 s each on 16 vCPUs (AMD EPYC).", "RPBE single point on a slab in our DFT code, with a search for lower electronic states, 2 runs (70 to 73 atoms): 222 to 266 s each on 16 vCPUs (AMD EPYC, Intel Xeon).", "rev-vdW-DF2 force constants of an adsorbate by finite differences in our DFT code (73 atoms): 214 s on 16 vCPUs (Intel Xeon)."]}